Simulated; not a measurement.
{"formula": "AgAlSiTe4", "space_group": "I-4", "property": "Raman spectrum", "method": {"name": "harmonic modes at Γ, from force constants by displacements in r²SCAN+rVV10, and Born charges and Raman tensors by perturbation theory in r²SCAN, with Placzek's formula for a powder's areas at 532 nm and 300 K, off resonance", "program": "The DFT code, with our own scripts for the modes, their symmetries and their areas", "known_error": "In our tests on 40 insulators, half of 110 measured Raman lines were met within 1.4%, and nine in ten within 7%; the line of largest area was the one that is measured strongest in 8 of 10 crystals (whose spectra we took from memory), and no efficiency was set against a measured one."}, "notes": ["Strongest means of largest area. Widths aren't calculated, and a narrow line may stand taller.", "Only a few kinds of bond are examined in naming a mode's motion, so it may also stretch others.", "The values leave out spin–orbit coupling.", "The remaining notes are on the crystal's structure and ground state.", "r²SCAN+rVV10 puts Cu's and Ag's filled d levels too high, so such a compound's gap is typically 0.6 to 1.1 eV too narrow, and can close.", "With spin–orbit coupling a gap in r²SCAN+rVV10 is usually too narrow, so it needn't be nearer the real one than the gap without."], "caution": "Some of these results are doubtful; see the notes after them.", "structure": {"cell": {"a": 6.102, "c": 11.409}, "sites": [["Ag", "2a", 0, 0, 0], ["Al", "2c", 0, 0.5, 0.25], ["Si", "2b", 0, 0, 0.5], ["Te", "8g", 0.2169, 0.2472, 0.6352]], "relaxed_in": "r²SCAN+rVV10", "starting_structure": "a calculated one, made by putting other elements into a structure from the Materials Project or the Crystallography Open Database and relaxing it with the learned potential PET-OMat"}, "values": {"lines_allowed_by_symmetry": 13, "strongest_line_cm-1": 91, "strongest_line_percent_of_area": 26, "strongest_line_efficiency_1e-9_per_cm_per_sr": 5400, "total_efficiency_1e-9_per_cm_per_sr": 21000, "lines": [{"frequency_cm-1": 46, "symmetry": "E", "area_percent_of_strongest": null, "kinetic_energy_and_motion": "Te 61%, Ag 35%"}, {"frequency_cm-1": 67, "symmetry": "B", "area_percent_of_strongest": 1, "kinetic_energy_and_motion": "Ag 54%, Te 38%"}, {"frequency_cm-1": 91, "symmetry": "E", "area_percent_of_strongest": 100, "kinetic_energy_and_motion": "Te 87%"}, {"frequency_cm-1": 103, "symmetry": "B", "area_percent_of_strongest": 13, "kinetic_energy_and_motion": "Te 88%"}, {"frequency_cm-1": 103, "symmetry": "A", "area_percent_of_strongest": 94, "kinetic_energy_and_motion": "Te 100%"}, {"frequency_cm-1": 125, "symmetry": "E", "area_percent_of_strongest": 9, "kinetic_energy_and_motion": "Te 53%, Ag 46%"}, {"frequency_cm-1": 133, "symmetry": "A", "area_percent_of_strongest": 61, "kinetic_energy_and_motion": "Te 100%"}, {"frequency_cm-1": 139, "symmetry": "B", "area_percent_of_strongest": 21, "kinetic_energy_and_motion": "Te 73%, Ag 26%"}, {"frequency_cm-1": 152, "symmetry": "A", "area_percent_of_strongest": 75, "kinetic_energy_and_motion": "Te 100%"}, {"frequency_cm-1": 258, "symmetry": "B", "area_percent_of_strongest": 1, "kinetic_energy_and_motion": "Al 81%, Te 16%; stretches Al–Te"}, {"frequency_cm-1": 306, "symmetry": "E", "area_percent_of_strongest": 4, "kinetic_energy_and_motion": "Al 72%, Si 15%; stretches Al–Te"}, {"frequency_cm-1": 343, "symmetry": "E", "area_percent_of_strongest": 3, "kinetic_energy_and_motion": "Si 73%, Al 17%; stretches Si–Te"}, {"frequency_cm-1": 363, "symmetry": "B", "area_percent_of_strongest": "<1", "kinetic_energy_and_motion": "Si 86%; stretches Si–Te"}], "optical_modes_by_where_symmetry_allows_them": {"Raman": "3A", "Raman and infrared": "5B + 5E"}, "mean_electronic_permittivity": 8.69}, "ground_state": {"method": "r²SCAN+rVV10", "program": "dft", "energy_above_hull_meV_per_atom": 0, "magnetic_order": "none"}, "notes_on_the_results": {"notes": ["Its lines under 50 cm⁻¹ aren't counted among the strongest, in the shares or in the efficiencies. They lie close to the laser's own line, and their areas go nearly as the inverse square of an unsure frequency. As calculated, and in percent of the strongest line above 50 cm⁻¹, the area is 64 at 46 cm⁻¹.", "The line at 103 cm⁻¹ is 94% as strong as the strongest, so a small error could make them change places.", "With a least direct gap of only 1.93 eV in r²SCAN+rVV10, the Raman strengths are rough, and in our test a gap of 1.2 eV gave ZnO the wrong strongest line. They grow fast as a gap narrows, so any error in the gap shows in them, and a laser of 2.33 eV that is near the real gap, or above it, gives other strengths, by resonance.", "Polar modes are given at their transverse frequencies, with only the Raman area that is scattered within about 15 cm⁻¹ of those. Their longitudinal and oblique waves scatter at other frequencies, up to 369 cm⁻¹, and are left out of the lines, the total and the shares.", "A separate calculation of its harmonic spectrum, by frozen waves, found no imaginary mode at its own wavevectors."]}, "run_times": {"this_property": ["r²SCAN+rVV10 finite-difference Γ-point phonons with their ground state (7 atoms, 75 k-points): 40 s on 16 vCPUs (AMD EPYC).", "r²SCAN DFPT permittivity and Born charges with their ground state (7 atoms, 75 k-points, further k-points of its own for the field's response): 16 s on 16 vCPUs (AMD EPYC).", "r²SCAN DFPT Raman tensors and χ⁽²⁾ with their ground state (7 atoms, 4×4×4 k-mesh, 6×6×6 k-mesh for the density and further k-points of its own for the field's response): 7.5 min on 16 vCPUs (Intel Xeon).", "Together these used 2.3 vCPU-hours."]}}